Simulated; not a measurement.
{"formula": "Sr2Nb2O7", "space_group": "Cmc2_1", "property": "the electronic and static permittivities, Born charges and optical vibrations at Γ", "method": {"name": "the dielectric response, starting from the crystal as relaxed in PBEsol", "program": "our DFT code", "run_in": "PBEsol", "as_run": ["Our DFT code calculated the response to a field and the vibrations at Γ by perturbation theory in PBEsol, for the relaxed crystal."], "by_quantity": ["birefringence: PBEsol, of the electrons alone, at long wavelengths; in size", "refractive index: PBEsol, of the electrons alone, at long wavelengths"], "in_general": "Perturbation theory gives the electronic permittivity and, except in most magnets, the Born charges. Where it can't take the ground state's functional, another stands in. Harmonic vibrations give the ions' part. Against measurements, r²SCAN's electronic permittivity was typically 5% off (HSE06's 2%), at worst 31% high or 66% low, and the top frequency 3%. Across 120 crystals, r²SCAN's static permittivity was typically 4% off below 20, and 21% above. Our DFT code gives the electrons' response and force constants. A repeat uses VASP. Our own scripts take slopes where runs give only forces or Berry phases, impose symmetry and sum rules, find the modes, and apply Gonze and Lee's formulas."}, "notes": ["Our DFT code calculated the response to a field and the vibrations at Γ by perturbation theory in PBEsol, for the relaxed crystal."], "values": {"electronic_permittivity": 4.83, "static_permittivity": 55.0, "refractive_index": 2.197, "birefringence": 0.145, "lowest_optical_vibration_at_Γ_in_cm⁻¹": 51, "highest_vibration_at_Γ_without_the_longitudinal_shift_in_cm⁻¹": 844, "highest_vibration_at_Γ_with_the_longitudinal_shift_in_cm⁻¹": 848}, "structure": {"cell": {"a": 3.949, "b": 26.834, "c": 5.687}, "sites": [["Sr", "4a", 0, 0.052, 0], ["Sr", "4a", 0, 0.2098, 0.442], ["Nb", "4a", 0, 0.3388, 0.4737], ["Nb", "4a", 0, 0.4428, 0.9986], ["O", "4a", 0, 0.0479, 0.5237], ["O", "4a", 0, 0.1505, 0.0046], ["O", "4a", 0, 0.2862, 0.6895], ["O", "4a", 0, 0.2991, 0.2122], ["O", "4a", 0, 0.3908, 0.7885], ["O", "4a", 0, 0.407, 0.3001], ["O", "4a", 0, 0.4931, 0.7467]], "relaxed_in": "PBEsol", "starting_structure": "a measured one from the Crystallography Open Database"}, "notes_on_the_results": {"notes": ["Electronic permittivity ε∞, with the ions held: 5.14 along a, 4.50 along b and 4.84 along c, with a mean of 4.83. Well below the gap and above the vibrations, the mean gives a refractive index of 2.197, and the birefringence is 0.145.", "Born charges in e, as means over directions, with their range over an element's sites: Sr +2.46 to +2.80, Nb +6.74 to +6.98, O −3.01 to −2.27.", "Static permittivity, with the ions free and the cell held: 87.0 along a, 30.1 along b and 47.9 along c, with a mean of 55.0. Of the 50.2 that the ions add to the mean, 12.9 comes from the vibration at 167 cm⁻¹ (kinetic energy 67% O and 25% Nb), 9.01 from that at 94 cm⁻¹ (56% Sr and 34% Nb) and 4.28 from that at 51 cm⁻¹ (58% Sr, 30% O and 12% Nb). The polar vibrations' mean frequency, weighted by what each adds and taken over inverse squares, is 93 cm⁻¹.", "Optical vibrations at Γ, without the longitudinal shift, run from 51 to 844 cm⁻¹, and number 63. The lowest one's kinetic energy is 58% Sr, 30% O and 12% Nb, and the highest one's 94% O. With the field that a long polar wave brings, the highest frequency in any direction is 848 cm⁻¹, and that vibration's kinetic energy is 88% O and 12% Nb."]}, "run_times": {"this_calculation": ["Our DFT code, PBEsol DFPT Γ-point phonons, permittivity and Born charges with their ground state (22 atoms, 60 k-points, further k-points of its own for the field's response): 4.2 min on 16 vCPUs (Intel Xeon).", "Our DFT code, PBEsol DFPT Γ-point phonons with their ground state (22 atoms, 336 k-points): 3.9 min on 16 vCPUs (Intel Xeon).", "Together these used 2.2 vCPU-hours."]}}